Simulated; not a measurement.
{"formula": "Pb3Zn3(TeO6)(PO4)2", "space_group": "P321", "property": "electronic permittivity and Born charges", "method": {"name": "HSE06 perturbation theory, with the ions held, on the structure from r²SCAN", "program": "dft", "known_error": "In our tests of HSE06 on 19 crystals without moments, the electronic permittivity was typically 2% from the measured one, and at worst 35% too low."}, "notes": ["The indices and the reflectance, at normal incidence, hold well below the gap and above the vibrations, and the polarisability is by Clausius and Mossotti's relation. A single permittivity is a mean over directions, and the single index and the reflectance follow from the mean electronic permittivity. The principal indices are listed lowest first, and the birefringence is their spread.", "Tensors have x along a and y in the plane of a and b, and a Born tensor is that of the atom at its site's listed position, with a row for each direction of the field. An element's sites are numbered in the structure's order.", "The structure's stability wasn't tested in HSE06.", "The values leave out spin–orbit coupling.", "The remaining notes are on the crystal's structure and ground state.", "The gap in r²SCAN is typically 20 to 30% too narrow, by our tests.", "With spin–orbit coupling a gap in r²SCAN is usually too narrow, so it needn't be nearer the real one than the gap without."], "structure": {"cell": {"a": 8.402, "c": 5.195}, "sites": [["Pb", "3e", 0.4063, 0, 0], ["Zn", "3f", 0.7506, 0, 0.5], ["P", "2d", "1/3", "2/3", 0.4526], ["Te", "1a", 0, 0, 0], ["O", "2d", "1/3", "2/3", 0.7458], ["O", "6g", 0.0923, 0.2165, 0.7883], ["O", "6g", 0.2007, 0.7269, 0.3382]], "relaxed_in": "r²SCAN", "starting_structure": "a measured one from the Crystallography Open Database"}, "values": {"electronic_permittivity": 3.53, "refractive_index": 1.88, "principal_refractive_indices": [1.867, 1.887, 1.887], "birefringence": 0.02, "reflectance_below_the_gap": 0.093, "electronic_polarisability_Å3_per_formula_unit": 34.7, "electronic_permittivity_tensor": [[3.56, 0, 0], [0, 3.56, 0], [0, 0, 3.48]], "born_charges_e": [{"site": "Pb", "mean": 3.17, "tensor": [[3.63, 0, 0], [0, 3.19, -0.23], [0, -0.16, 2.68]]}, {"site": "Zn", "mean": 2.31, "tensor": [[2.17, 0, 0], [0, 2.2, 0.09], [0, -0.06, 2.56]]}, {"site": "P", "mean": 3.56, "tensor": [[3.3, -0.04, 0], [0.04, 3.3, 0], [0, 0, 4.08]]}, {"site": "Te", "mean": 4.7, "tensor": [[4.99, 0, 0], [0, 4.99, 0], [0, 0, 4.11]]}, {"site": "O1", "mean": -1.98, "tensor": [[-1.58, 0.12, 0], [-0.12, -1.58, 0], [0, 0, -2.77]]}, {"site": "O2", "mean": -2.02, "tensor": [[-1.84, 0.51, 0.44], [0.31, -2.28, 0.25], [0.52, 0.14, -1.93]]}, {"site": "O3", "mean": -2.03, "tensor": [[-2.51, 0.38, -0.24], [0.24, -1.77, 0.17], [-0.22, 0.23, -1.81]]}]}, "measured": ["Measured on Pb3Zn3TeO6(PO4)2 (kuksite, Cmmm): refractive index 1.981 (at 589 nm, greatest principal value).", "Measured on Pb3Zn3TeO6(PO4)2 (kuksite, Cmmm): refractive index 1.971 (at 589 nm, least principal value)."], "ground_state": {"method": "r²SCAN", "program": "dft", "energy_above_hull_meV_per_atom": 0, "magnetic_order": "none"}, "run_times": {"this_property": ["HSE06 single point (23 atoms, 9 k-points): 16 s on 16 vCPUs (AMD EPYC).", "HSE06 DFPT permittivity and Born charges with their ground state (23 atoms, 9 k-points, further k-points of its own for the field's response): 65 s on 16 vCPUs (AMD EPYC).", "Together these used 22 vCPU-minutes."]}}